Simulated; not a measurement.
{"formula": "Mg3TcN4", "space_group": "Pmn2_1", "property": "plasma frequency and Fermi velocity", "method": {"name": "r²SCAN", "program": "The DFT code and BoltzTraP2 26.3.1", "known_error": "In our tests on 28 metals, its plasma frequencies missed the measured ones by 13% in the median and were mostly too high, most of all in the magnets Fe and FeSn, at 1.7 and 2.6 times the measured."}, "notes": ["BoltzTraP2 interpolated the bands from 450 irreducible k-points. The sums over the Fermi surface are at 300 K, without spin–orbit coupling. The plasma frequency is Drude's, unscreened. All electrons are taken to have one mean free path λ, which isn't calculated. Correlations that make electrons heavier are left out.", "These are the figures of the magnetic order that is given, and can change much with that order.", "The remaining notes are on the crystal's structure and ground state.", "r²SCAN can give a metal moments that are too large, or that the real one lacks, and can choose the wrong order."], "structure": {"cell": {"a": 6.708, "b": 5.8, "c": 5.246}, "sites": [["Mg", "2a", 0, 0.1566, 0], ["Mg", "4b", 0.2475, 0.3322, 0.4992], ["Tc", "2a", 0, 0.8289, 0.4916], ["N", "2a", 0, 0.1342, 0.5974], ["N", "2a", 0, 0.8218, 0.1404], ["N", "4b", 0.2304, 0.6801, 0.5981]], "relaxed_in": "r²SCAN", "starting_structure": "a calculated one from the Open Quantum Materials Database"}, "values": {"plasma_frequency_eV": 0.48, "rms_fermi_velocity_1e5_m_per_s": 0.65, "resistivity_times_mean_free_path_1e-16_ohm_m2": 161, "lowest_plasma_frequency_eV": 0.31, "highest_plasma_frequency_eV": 0.62, "resistivity_times_mean_free_path_along_best_axis_1e-16_ohm_m2": 96.9, "resistivity_times_mean_free_path_along_worst_axis_1e-16_ohm_m2": 342, "spin_polarisation_of_current_percent": 100}, "ground_state": {"method": "r²SCAN", "program": "dft", "energy_above_hull_meV_per_atom": 3, "magnetic_order": "ferromagnetic"}, "notes_on_the_results": {"notes": ["The plasma frequency is 0.62 eV along c, 0.44 along b and 0.31 along a, with a root mean square of 0.48.", "The resistivity times λ is 96.9 × 10⁻¹⁶ Ω m² along c, 184 along b and 342 along a, with a harmonic mean of 161.", "The mean plasma frequency is 0.48 eV for the majority spin and 0.00 eV for the minority spin, which add in squares. In these sums the two spins have 0.27 and 0.00 states per eV and atom. With one relaxation time, the current's spin polarisation is 100%, in favour of the majority spin."]}, "run_times": {"this_property": ["r²SCAN single point with band energies, 2 runs (16 atoms, 512 k-points, spin-polarised): 72 s (bands at 75 k-points) and 4.6 min (bands at 180 k-points) on 4 vCPUs.", "r²SCAN single point with band energies (16 atoms, 512 k-points, bands at 320 k-points, spin-polarised): 5 s on one H100 GPU.", "r²SCAN single point with band energies, 2 runs (16 atoms, 512 k-points, spin-polarised): 38 s (bands at 450 k-points) and 62 s (bands at 320 k-points) on 16 vCPUs.", "BoltzTraP2, band interpolation and Boltzmann transport, 3 runs (16 atoms, 6 bands): from 4 s (75 irreducible k-points) to 5 s (450 irreducible k-points) on 4 vCPUs (AMD EPYC), summing to 13 s.", "Together these used 51 vCPU-minutes and 5 s of an H100."]}}